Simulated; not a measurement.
{"formula": "Li2PtH6", "space_group": "Fm-3m", "property": "point defect", "of": {"defect": "Zn on Li's site"}, "method": {"name": "HSE06 supercell at one k-point, with the atoms held where r²SCAN left them after a search in PBEsol, and corrected for its size", "program": "VASP 6.6.1, with our DFT code for the band gap and the permittivities, and pydefect 0.10.1 for the correction"}, "notes": ["Charges from +1 to −1 were calculated, in a supercell of 72 atoms whose images lie 9.5 Å apart. There, at one mean-value k-point, away from Γ, VASP relaxed eleven defect structures with PBEsol, and then, with r²SCAN, the best at each charge that the defect held. A relaxation stops, often at its first step in the second functional, once it is predicted to gain under 4 meV more in the first or 8 meV in the second, and that gain is counted. One that runs out of steps may have up to 50 meV left. The size correction (after Kumagai and Oba) uses a static permittivity of 12.3.", "This method can miss carriers that trap themselves on low-spin Co in its oxides, so it may miss one on Pt here, and a shallow level may in truth be deep.", "Only the nearest neighbours are listed, so longer bonds may be left out.", "A shallow level's depth isn't the hybrid's own, since the model takes its mass and permittivity from the study in r²SCAN. In such a compound of Pt, HSE06's gap may be too wide as well as too narrow, and the levels' depths err with it.", "The remaining notes are on the crystal's structure and ground state.", "The gap in r²SCAN is typically 20 to 30% too narrow, by our tests."], "structure": {"cell": {"a": 6.692}, "sites": [["Li", "8c", 0.25, 0.25, 0.25], ["Pt", "4a", 0, 0, 0], ["H", "24e", 0.2436, 0, 0]], "relaxed_in": "r²SCAN", "starting_structure": "a calculated one from the Materials Project"}, "values": {"host_band_gap_eV": 3.9, "stable_charges": [1, 0], "transition_levels": [{"charges": "+1/0", "above_valence_band_eV": 3.86, "below_conduction_band_eV": 0.03, "kind": "shallow donor"}]}, "ground_state": {"method": "r²SCAN", "program": "our DFT code", "energy_above_hull_meV_per_atom": 0, "magnetic_order": "none"}, "notes_on_the_results": {"notes": ["VASP then ran HSE06 on three of the defect's structures and on the perfect cell, with the atoms held. Those are the states that were stable in r²SCAN or might become so, and the hybrid hasn't tested any other charge. The valence-band top is the perfect cell's highest level, moved by r²SCAN's step from its k-point to the true top, and the gap of 3.9 eV is HSE06's by our DFT code. These values leave out spin–orbit coupling, which narrows the ground state's gap by 0.06 eV.", "As the Fermi level rises through the gap, the defect's charge goes from +1 to 0. (+1/0) is shallow: no deeper state of its electron was found, and a hydrogen-like model with a calculated band mass of 0.38 free-electron masses binds it by roughly 0.034 eV. No negative state was found to be stable in the gap (though the crossing (+1/−1) lies only 0.19 eV inside the conduction band).", "Counting from the valence-band top, the study from r²SCAN's energies, in the same gap, has (+1/0) shallow, about 0.034 eV from the conduction-band bottom by a hydrogen-like model.", "At a charge of +1, it has 12 H at 2.30 to 2.42 Å and 3 Pt at 2.80 Å, where Li had 12 H at 2.37 Å and 3 Pt at 2.90 Å."], "on_the_method": {"known_error": "Twenty donors' levels were 0.13 eV from measured ones on average, but the eight deeper than 0.1 eV were 0.3 off and the worst 1.2."}}, "run_times": {"this_property": ["Our DFT code, HSE06 single point with band energies (9 atoms, 4×4×4 k-mesh, bands at 2 k-points): 4 s on 16 vCPUs (Intel Xeon).", "Our DFT code, r²SCAN single point with band energies (9 atoms, 6×6×6 k-mesh, bands at 4 k-points): 3 s on 4 vCPUs (AMD EPYC).", "Our DFT code, r²SCAN DFPT Γ-point phonons, permittivity and Born charges with their ground state (9 atoms, 5×5×5 k-mesh, 6×6×6 k-mesh for the field's response in a reduced basis, 10×10×10 k-mesh for the sum of the electric susceptibility): 71 s on 4 vCPUs (Intel Xeon).", "pydefect, finite-size charge corrections, 12 runs: 2 to 3 s each on 4 vCPUs, summing to 25 s.", "Its runs, timed or not, include those on the perfect crystal, and the semilocal search for the defect's structures."]}}